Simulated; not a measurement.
{"formula": "CuTi(PO4)2", "space_group": "P2_1/m", "property": "relaxed structure and formation energy", "method": {"name": "r²SCAN+U (U = 3 eV on Cu and 1.4 eV on Ti)", "program": "dft", "known_error": "On oxides, oxysalts and halides of mono- and divalent Cu in our tests, each left out of the fit of its elements' energies, it missed measured formation enthalpies by 0.02 eV per atom on average. Its competing phases and elements may have used one too. Put on one zero, their energies agreed within 0.13 meV per atom in nine of ten, but about one magnetic run in fifty ended in another state."}, "notes": ["A learned potential took the relaxation's first steps, and DFT finished it. No distortion of lower symmetry was looked for, except any that an order of spins or orbitals brings, so the crystal may be unstable against one.", "The hull is built from a list of measured and predicted phases of these elements, in the same method. Most of those were relaxed by a learned potential and then loosely by DFT, which in a few left the potential's cell as it was.", "The energies of the metals with a U, and of O₂, F₂ and Cl₂, each have a shift that is fitted to measured formation enthalpies.", "A label such as P1 counts that element's sites, in the structure's order.", "The formation energy is relative to Cu's fitted energy, Ti's fitted energy, black P (measured enthalpies usually start from red P or else from white P, which lies higher) and O₂'s fitted energy.", "Its gap is called direct or indirect in the zone of the magnetic cell, which is twice as large as the crystal's primitive cell and folds its bands.", "In our tests on ten oxides and oxychlorides of divalent Cu, the gap in r²SCAN with a U missed measured ones by 0.4 eV on average, and was from 1.0 too narrow to 0.4 too wide.", "r²SCAN+U can choose the wrong magnetic order, or give one to a crystal that really has none."], "caution": "Some of these results are doubtful; see the notes after them.", "values": {"formation_energy_eV_per_atom": -2.428, "energy_above_hull_meV_per_atom": 24, "band_gap_eV": 2.56, "gap_is_direct": false, "least_direct_gap_eV": 2.61, "density_g_per_cm3": 3.57, "volume_Å3_per_atom": 11.67, "magnetic_order": "antiferromagnetic", "kind_of_order_is_decided_in_this_method": true, "net_moment_μB_per_formula_unit": 0.0, "dimensions_of_bonding": 3, "is_polar": false, "nearest_neighbours_Å": {"P–O": 1.5, "Cu–O": 1.87, "Ti–O": 1.9}, "neighbours": {"Cu": "6 O (4 at 1.87 to 2.06 and 2 at 2.50 Å)", "Ti": "6 O (2 at 1.90, 2 at 1.97 and 2 at 2.05 Å)", "P1 and P2": "4 O at 1.50 to 1.56 Å", "O1 and O3": "1 P at 1.52 to 1.54 Å and 1 Ti at 1.90 Å (P–O–Ti 137 to 149°)", "O2 and O4": "1 P at 1.50 to 1.51 Å and 1 Cu at 1.87 to 1.89 Å (P–O–Cu 124 to 138°)", "O5": "1 P at 1.56 Å, 1 Ti at 2.05 Å and 1 Cu at 2.06 Å", "O6": "1 P at 1.56 Å, 1 Ti at 1.97 Å (P–O–Ti 130°) and 1 Cu at 2.50 Å"}, "shortest_distances_of_other_pairs_Å": {"Cu–Ti": 3.74}, "lowest_mixture_of_other_formulas": [{"formula": "TiP2O7", "space_group": "P2_1/c", "share_of_atoms": 0.417, "formation_energy_eV_per_atom": -2.761, "structure_is_by_analogy": true}, {"formula": "CuTi2O2(PO4)2", "space_group": "P2_1/c", "share_of_atoms": 0.312, "formation_energy_eV_per_atom": -2.629, "structure_is_from": "OQMD"}, {"formula": "Cu3(PO4)2", "space_group": "P-1", "share_of_atoms": 0.271, "formation_energy_eV_per_atom": -1.772, "structure_is_from": "the Materials Project"}], "energy_above_that_mixture_meV_per_atom": 24}, "structure": {"cell": {"a": 4.872, "b": 5.898, "c": 9.751, "beta": 90.94}, "sites": [["Cu", "2e", 0.0896, 0.25, 0.2154], ["Ti", "2e", 0.4521, 0.25, 0.7233], ["P", "2e", 0.5817, 0.25, 0.4024], ["P", "2e", 0.8863, 0.25, 0.9056], ["O", "2e", 0.1867, 0.25, 0.8644], ["O", "2e", 0.2726, 0.25, 0.3852], ["O", "2e", 0.6515, 0.25, 0.5573], ["O", "2e", 0.8568, 0.25, 0.0582], ["O", "4f", 0.2749, 0.5534, 0.1672], ["O", "4f", 0.2844, 0.5398, 0.6659]], "relaxed_in": "r²SCAN+U (U = 3 eV on Cu and 1.4 eV on Ti)", "before_relaxation": {"source": "a calculated one from the Materials Project", "space_group": "P2_1/m", "cell": {"a": 4.924, "b": 5.985, "c": 9.857, "beta": 90.77}, "sites": [["Cu", "2e", 0.0812, 0.25, 0.2156], ["Ti", "2e", 0.4729, 0.25, 0.7234], ["P", "2e", 0.5667, 0.25, 0.3988], ["P", "2e", 0.9099, 0.25, 0.903], ["O", "2e", 0.2127, 0.25, 0.8679], ["O", "2e", 0.257, 0.25, 0.3876], ["O", "2e", 0.649, 0.25, 0.5521], ["O", "2e", 0.8623, 0.25, 0.0541], ["O", "4f", 0.2483, 0.5556, 0.1725], ["O", "4f", 0.3045, 0.5404, 0.6708]]}}, "notes_on_the_results": {"notes": ["Through its 6 O, Cu shares an edge with 1 P, and corners with 4 Ti and 4 P. Through its 6 O, Ti shares an edge with 1 P, and corners with 4 Cu and 4 P. Through its 4 O, P1 shares an edge with 1 Cu, and corners with 1 Cu and 3 Ti. Through its 4 O, P2 shares an edge with 1 Ti, and corners with 3 Cu and 1 Ti.", "Learned potentials relaxed some other structures of this formula and put them higher, and DFT didn't calculate them, so one may still be lower.", "Occupations of the d shells' natural orbitals, out of 1 for each spin, with U = 3 eV on Cu and 1.4 eV on Ti: Cu, majority 1.00 × 2, 0.99 × 2, 0.98 and minority 1.00 × 3, 0.99, 0.26; Ti, 0.27, 0.26, 0.17 × 2, 0.16 in both spins.", "The electrons with a U may settle in several states, and this is the lowest that a search found in this cell."]}, "run_times": {"relaxation_and_ground_state": ["The learned potential PET-MAD, first guess at the structure, which DFT may not use (24 atoms): 15 s on 4 vCPUs (Intel Xeon).", "r²SCAN+U single point, 6 runs (24 atoms): from 14 s (36 k-points, light settings) to 35 s (36 k-points, spin-polarised, light settings) on 4 vCPUs (AMD EPYC), summing to 2.5 min.", "r²SCAN+U single point, 12 runs (spin-polarised): from 13 s (48 atoms, 8 k-points, light settings) to 52 s (48 atoms, 64 k-points) on 16 vCPUs (AMD EPYC), summing to 4.9 min.", "r²SCAN+U search for the lowest filling of the orbitals (24 atoms, 12 k-points, spin-polarised, light settings): 86 s on 4 vCPUs (AMD EPYC).", "r²SCAN+U search for the lowest filling of the orbitals (48 atoms, 8 k-points, spin-polarised, light settings): 18 s on 16 vCPUs (AMD EPYC).", "r²SCAN+U relaxation (24 atoms, 36 k-points, spin-polarised, 8 steps): 24 s on 16 vCPUs (AMD EPYC).", "r²SCAN+U single point with band energies, 2 runs (48 atoms, 64 k-points, spin-polarised): 67 s (bands at 37 k-points) and 83 s (bands at 88 k-points) on 16 vCPUs (AMD EPYC).", "Together these used 2.4 vCPU-hours."]}}